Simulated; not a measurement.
{"formula": "CdZnGe2As4", "space_group": "I-4", "property": "elastic stiffness", "method": {"name": "r²SCAN, from the stresses under strains of about 1% with the atoms relaxed, at 0 K", "program": "dft", "known_error": "In our tests of r²SCAN on semiconductors and insulators without moments, the bulk modulus was typically 6% from the measured one (167 crystals), and the shear modulus 4%, mostly too high (57)."}, "notes": ["The constants are the independent ones, in Voigt's notation, with x along a and y in the plane of a and b.", "The first three moduli are a polycrystal's, as Hill's means of Reuss's and Voigt's bounds, and they give the sound speeds and the Debye temperature. The hydrostatic bulk modulus is a single crystal's, in the limit of zero pressure. The minimum conductivity is Cahill's estimate of what vibrations alone would carry in the same solid fully disordered, at high temperature, and isn't the crystal's.", "An elastically stable crystal can still have unstable vibrations."], "caution": "The crystal's structure or ground state is in some doubt; see the notes after the results.", "structure": {"cell": {"a": 5.818, "c": 11.288}, "sites": [["Cd", "2a", 0, 0, 0], ["Zn", "2c", 0, 0.5, 0.25], ["Ge", "2b", 0, 0, 0.5], ["Ge", "2d", 0, 0.5, 0.75], ["As", "8g", 0.2352, 0.2385, 0.6299]], "relaxed_in": "r²SCAN", "starting_structure": "a calculated one from the Open Quantum Materials Database"}, "values": {"bulk_modulus_GPa": 65.2, "shear_modulus_GPa": 36.6, "young_modulus_GPa": 92.6, "poisson_ratio": 0.26, "elastically_stable": true, "elastic_constants_GPa": {"C11": 99.7, "C12": 47.5, "C13": 49.4, "C33": 94.8, "C44": 48.5, "C66": 46.6, "C16": -0.1}, "density_g_per_cm3": 5.41, "hydrostatic_bulk_modulus_GPa": 65.2, "bulk_modulus_bounds_GPa": [65.2, 65.2], "shear_modulus_bounds_GPa": [34.7, 38.6], "universal_anisotropy_index": 0.56, "bulk_over_shear_modulus": 1.78, "young_moduli_along_x_y_z_GPa": [67.6, 67.6, 61.6], "linear_compressibilities_along_x_y_z_per_TPa": [5.0, 5.0, 5.33], "longitudinal_sound_speed_km_per_s": 4.59, "transverse_sound_speed_km_per_s": 2.6, "mean_sound_speed_km_per_s": 2.89, "debye_temperature_K": 299, "minimum_lattice_thermal_conductivity_W_per_m_K": 0.66}, "ground_state": {"method": "r²SCAN", "program": "dft", "energy_above_hull_meV_per_atom": 10, "magnetic_order": "none"}, "notes_on_the_results": {"notes": ["The remaining notes are on the crystal's structure and ground state.", "In r²SCAN, a gap as narrow as this crystal's is often half the real one, or less."]}, "run_times": {"this_property": ["r²SCAN relaxation in a fixed cell for the elastic constants, 4 runs (8 atoms, 12×12×12 k-mesh): from 2.0 min to 5.0 min (both of those: 4 steps) on 16 vCPUs (AMD EPYC), summing to 15 min."]}}